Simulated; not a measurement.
{"formula": "ScSnO2F", "space_group": "P4mm", "property": "piezoelectric response", "method": {"name": "r²SCAN, from the Berry phases and stresses of strained cells, the Born charges and the vibrations at Γ, at 0 K", "program": "dft", "known_error": "In our tests of r²SCAN on three crystals like wurtzite, d₃₃ was 2 to 20% from the measured one, and a soft crystal's coefficients, or those whose electrons' and atoms' parts largely cancel, can be much further off."}, "notes": ["The coefficients are the independent ones of one domain, in Voigt's notation, with x along a and y in the plane of a and b. e is for a held strain, and d for a free crystal. Both change sign in the inverted crystal.", "The values leave out spin–orbit coupling.", "The remaining notes are on the crystal's structure and ground state.", "The gap in r²SCAN is typically 20 to 30% too narrow, by our tests."], "values": {"largest_longitudinal_e_C_per_m2": 0.81, "largest_longitudinal_d_pC_per_N": 55.6, "largest_shear_d_pC_per_N": 54.6, "size_of_hydrostatic_d_pC_per_N": 27.8, "largest_longitudinal_g_mV_m_per_N": 455, "largest_thickness_coupling_k2_percent": 19.8, "largest_shear_thickness_coupling_k2_percent": 19.2, "largest_clamped_film_e31f_C_per_m2": 1.6, "largest_harvesting_figure_GPa": 21.9, "e_C_per_m2": {"e15": 0.12, "e31": 0.3, "e33": -0.81}, "d_pC_per_N": {"d15": 5.3, "d31": 13.9, "d33": -55.6}, "elastic_constants_GPa": {"C11": 148, "C12": 67.5, "C13": 48.5, "C33": 38.8, "C44": 22.3, "C66": 93.2}}, "structure": {"cell": {"a": 3.947, "c": 4.719}, "sites": [["Sc", "1a", 0, 0, 0], ["Sn", "1b", 0.5, 0.5, 0.3815], ["O", "2c", 0.5, 0, 0.1313], ["F", "1a", 0, 0, 0.5843]], "relaxed_in": "r²SCAN", "starting_structure": "a calculated one from the Open Quantum Materials Database"}, "ground_state": {"method": "r²SCAN", "program": "dft", "energy_above_hull_meV_per_atom": 128, "magnetic_order": "none"}, "notes_on_the_results": {"notes": ["The longitudinal e is largest in size along c, at −0.81 C/m². Of that, +0.69 comes from the electrons with the atoms held, and −1.50 from the atoms' shifts.", "A plate's most nearly longitudinal thickness vibration has a coupling k² of up to 19.8%, with the plate's normal along c. Along it, the static permittivity with the cell held is 7.8, and the stiffness against stretching is 39 GPa. A shear thickness vibration's k² is up to 19.2%, with the normal along (x, y, z) = (0.39, 0.00, 0.92). Its motion is along (x, y, z) = (−0.70, 0.00, 0.72), with an e of 0.59 C/m² in size and a stiffness at zero field of 13.4 GPa. The static permittivity along that normal is 12.2.", "In a film that its substrate holds in the plane, the transverse coefficient e₃₁,f, which is the charge on its faces for a stretch in the plane, is up to 1.60 C/m² in size, with the film's normal along (x, y, z) = (0.26, 0.26, 0.93). With that normal, e₃₁,f is +1.60 C/m² for a stretch along (x, y, z) = (0.71, −0.71, 0.00), against +0.31 for one across that. Of the +1.60, −0.95 comes from the electrons with the atoms held, and +2.55 from the atoms' shifts, to which the vibration at 398 cm⁻¹ (74% O and 22% Sc, by kinetic energy) gives +1.52. The harvesting figure e₃₁,f²/ε is up to 21.9 GPa, with the normal along (x, y, z) = (0.17, 0.17, 0.97), where e₃₁,f is 1.53 C/m² in size and the film's relative permittivity is 12.1.", "In size, the largest longitudinal d is 55.6 pC/N, along c. The largest voltage coefficient g of a plate with electrodes on its faces, which is d over the free crystal's permittivity, both along its normal, is 455 mV m/N, along c. The largest shear coefficient of any cut is 54.6 pC/N in size, with the field along any direction 35° from c, and the shear in a plane that contains the field. The hydrostatic coefficient, which is the polarisation that an equal pressure on all sides gives, is 27.8 pC/N in size. For a field along the polar axis, in whichever sense gives the larger result, the least of the three principal strain coefficients is −13.9 pC/N."]}, "run_times": {"this_property": ["r²SCAN DFPT Γ-point phonons, permittivity and Born charges with their ground state (5 atoms, 128 k-points, further k-points of its own for the field's response): 36 s on 4 vCPUs (Intel Xeon).", "r²SCAN single point with Berry-phase polarisation, 5 runs (5 atoms, 294 k-points): 5 to 10 s each on 4 vCPUs (Intel Xeon), summing to 38 s.", "Together these used 4.9 vCPU-minutes."]}}